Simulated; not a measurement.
{"formula": "CaRhIrAl2", "space_group": "P4/nmm", "property": "optical response and colour of a metal", "method": {"name": "r²SCAN", "program": "dft", "known_error": "In our tests on 21 metals, its reflectance near 633 nm missed the measured one by 4 percentage points in the median, but by 19 to 28 in copper, TiN and AuAl₂, and in an earlier test by 38 in VN."}, "notes": ["The spectrum is that of independent particles, without local fields or spin–orbit coupling. The free electrons' damping isn't calculated, but taken as 0.1 eV. The transitions between bands are smeared by 0.1 eV, and their lifetimes, which would smooth peaks and dips, are left out.", "A reflectance is a flat surface's at normal incidence, and the colour is that of its mirror reflection in daylight. They and ε are means over polarisations. The film is free-standing and has that mean ε, and the sunlight is AM1.5G. The sphere is far smaller than the wavelength, and a value for a range is a mean over photon energy.", "The lowest plasmon is taken as the first energy at which ε₁ rises through zero with an ε₂ under 2, or under 5 if that zero is sharp. The strongest peak of energy loss can lie far higher. Over 8 eV ε₁ often grazes zero, so the plasmon can be many eV wide, and another zero could have counted. Its energy hasn't been tested against measurement."], "values": {"unscreened_plasma_energy_of_free_electrons_eV": 4.02, "least_unscreened_plasma_energy_over_polarisations_eV": 3.04, "polarisation_of_plasmon_and_onset": "across c", "lowest_plasmon_eV": 15.38, "interband_onset_eV": null, "reflectance_percent": {"450 nm": 56, "550 nm": 59, "633 nm": 59, "650 nm": 60}, "permittivity_at_633_nm": {"ε1": -4.4, "ε2": 22}, "interband_ε2": {"0.5 eV": 64, "0.75 eV": 51, "1 eV": 28, "1.25 eV": 25, "1.5 eV": 28, "2 eV": 22, "3 eV": 12, "5 eV": 4.6}, "plasmonic_quality_−ε1/ε2_at_633_nm": 0.2, "colour_CIELAB": {"L*": 81, "a*": 0, "b*": 2, "C*": 2}, "sunlight_absorbed_by_an_opaque_piece_percent": 39, "daylight_through_a_10_nm_film_percent": 22, "width_of_hyperbolic_range_eV": 0.0, "absorption_of_a_small_sphere_in_water_um2_per_um3": {"400 to 700 nm": 16, "700 to 1350 nm": 5.3}, "mean_interband_ε2_from_800_to_2500_nm": 37}, "structure": {"origin_choice": 2, "cell": {"a": 4.243, "c": 9.991}, "sites": [["Ca", "2c", 0.25, 0.25, 0.2397], ["Rh", "2a", 0.75, 0.25, 0], ["Ir", "2c", 0.25, 0.25, 0.6319], ["Al", "2b", 0.75, 0.25, 0.5], ["Al", "2c", 0.25, 0.25, 0.8807]], "relaxed_in": "r²SCAN", "starting_structure": "a calculated one from the Open Quantum Materials Database"}, "ground_state": {"method": "r²SCAN", "program": "dft", "energy_above_hull_meV_per_atom": 61, "magnetic_order": "none"}, "notes_on_the_results": {"notes": ["The free electrons' plasma energy is 4.02 eV (4.4 across c and 3.0 along c). The plasmon is given for light polarised across c, where the crystal conducts best. That polarisation's ε₁ first rises through zero at 1.30 eV, but with an ε₂ of 19 that is too damped to count as a plasmon. The lowest zero that is sharp, or has little loss, is the plasmon at 15.38 eV.", "For light polarised across c, the ε₂ of the transitions between bands is already over 1 at 0.3 eV, the lowest energy that is looked at, so no onset is given. A clear window, in which it stays under 1 just above the plasmon, is looked for only where the plasmon lies under 5 eV.", "At 633 nm, depending on the polarisation, it reflects 58% across c and 61% along c, a contrast of 3 points.", "The absorption of a small sphere of it in water has no strong, clear peak between 0.5 and 5 eV, but rises to 91 μm² per μm³ by 5 eV. The sphere's plasmon needs ε₁ near −3.5 and a small ε₂.", "From 6.66 eV to 7.65 eV, ε₁ is negative for one polarisation and positive for another, and that is the widest of several such stretches. But to count as hyperbolic it has to be larger in size than ε₂ in both, and no such range is 0.05 eV wide. Within that stretch it comes nearest at 7.48 eV, where ε is 0.84 + 3.8i across c and −0.48 + 2.9i along c."]}, "run_times": {"this_property": ["r²SCAN single point with independent-particle optics (10 atoms, 294 k-points, 147-point k-mesh for the optics, 135 bands, k·p interpolation between the k-points): 60 s on 4 vCPUs (AMD EPYC)."]}}